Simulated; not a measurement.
{"formula": "RbPuSiS4", "space_group": "P-1", "property": "Bader charges", "method": {"name": "r²SCAN+rVV10, with Bader's analysis of the density", "program": "our DFT code", "known_error": "In our tests on over 100 crystals, our DFT code's and VASP's mean charges of an element differed by 0.01 e in the median, and by about 0.3 e at most, in perchlorates, where our DFT code's match a calculation with all the electrons."}, "notes": ["A Bader charge is not an oxidation state: in a salt it's usually smaller, and in an alloy it also counts how the atoms share the space.", "Our own script averages the atoms' charges, and gives any maximum of the density on a bond between two like atoms of a non-metal or metalloid to those atoms.", "The values leave out spin–orbit coupling.", "The remaining notes are on the crystal's structure and ground state.", "A partly filled 5f shell has several states in r²SCAN, and a calculation can end in one that is up to 0.1 eV per atom above the lowest, with another gap and another ranking of the magnetic orders. An order of the 5f electrons can distort a crystal far more here than it really does: in our tests it strained a cubic one by 3.5%.", "r²SCAN puts the filled 5f levels of plutonium too high and the empty ones too low, so the real gap may be much wider than r²SCAN's.", "With spin–orbit coupling a gap in r²SCAN+rVV10 is usually too narrow, so it needn't be nearer the real one than the gap without.", "r²SCAN+rVV10 can choose the wrong magnetic order, or give one to a crystal that really has none."], "caution": "The crystal's structure or ground state is in some doubt; see the notes after the results.", "values": {"mean_charges_e": {"Rb": 0.84, "Pu": 1.87, "Si": 2.7, "S": -1.35}, "mean_basin_volumes_Å3": {"Rb": 28.0, "Pu": 20.4, "Si": 5.4, "S": 31.5}}, "structure": {"cell": {"a": 6.458, "b": 6.64, "c": 8.888, "alpha": 89.67, "beta": 71.6, "gamma": 85.09}, "sites": [["Rb", "2i", 0.2267, 0.25, 0.0638], ["Pu", "2i", 0.2683, 0.2857, 0.5477], ["Si", "2i", 0.287, 0.7477, 0.3218], ["S", "2i", 0.0869, 0.764, 0.1755], ["S", "2i", 0.0949, 0.7267, 0.5644], ["S", "2i", 0.4821, 0.5111, 0.7275], ["S", "2i", 0.4884, 0.9901, 0.2966]], "relaxed_in": "r²SCAN+rVV10", "starting_structure": "a calculated one from the Alexandria database"}, "ground_state": {"method": "r²SCAN+rVV10", "program": "our DFT code", "energy_above_hull_meV_per_atom": 0, "magnetic_order": "ferromagnetic", "kind_of_order_is_decided_in_this_method": false}, "notes_on_the_results": {"notes": ["The remaining notes are on the crystal's structure and ground state.", "The crystal's relaxation began in space group P2_1/m with 14 atoms in the primitive cell, and didn't keep that symmetry.", "The ground state's moments on plutonium are the spins alone, without the orbital moments that spin–orbit coupling brings. The real moments on plutonium, and their order, may be quite different, or they may vanish.", "The magnetic order is undecided, since an order that lay near or below parallel spins in rougher runs has no final run on this structure."]}, "run_times": {"this_property": ["Our DFT code, r²SCAN+rVV10 single point with Bader charges (28 atoms, 72 k-points, spin-polarised): 8.2 min on 16 vCPUs (Intel Xeon)."]}}